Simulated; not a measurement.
{"property": "formation energy and charge levels of a defect in a 2D semiconductor or insulator", "host": "monolayer SnS (puckered)", "formula": "SnS", "defect": "P on a site of S", "symbol": "P_S", "series": ["Atoms on a site of S, in monolayer SnS, with what is put in changing", "Monolayers with P on the site of an anion, with the host changing"], "method": "Plane-wave PAW DFT in our DFT code, on a free-standing monolayer that repeats only in its plane, with no symmetry and no vibrations. r²SCAN+rVV10 made 80 rough relaxations in a cell of 48 sites at one k-point, from different sites, remade bonds, random moves and net spins, and from the lowest neutral shapes among 120 relaxations in the learned potential PET-MAD and in another. r²SCAN+rVV10 relaxed the lowest few at each charge in the main cell of 100 sites at Γ, and HSE06, which has no dispersion here, relaxed the lowest few of those, and each charge's shape at the next. r²SCAN+rVV10 also tried HSE06's lowest. rev-vdW-DF2 relaxed only r²SCAN+rVV10's lowest, or failing that HSE06's. Each of these three functionals has its own lattice, which is held. Forces were brought under 0.025 eV/Å. The charges from −2 to +2 were tried. The screened hybrid is a single point on HSE06's structure. It is r²SCAN with a share of exact exchange that follows the sheet's calculated screening, from 10% at short range to 100% at long range. Spin–orbit coupling is only in the values that name it, which are single points with any moment along the normal. Each listed charge's lowest state in the main cell was tested by our DFT code's search for lower electronic states. A charged cell is corrected to a lone defect by our own form of the dielectric-slab correction (after Komsa and others, Phys. Rev. X 4, 031044), with r²SCAN+rVV10's static polarisabilities and the far atoms' potentials.", "lab_check_and_known_error": "This kind missed its lab check for levels, sites and ionisation energies, and passed it for the type of doping. The levels were measured by tunnelling in Mo and W dichalcogenides on substrates, while these sheets are free, and are themselves uncertain by 0.1 to 0.35 eV. With spin–orbit shifts added, HSE06's one-electron levels missed 21 measured depths by 0.30 eV on average (14% of the gap, against a mark of 10%), mostly by being shallower, and ordered 87% of clearly different pairs rightly. Its charge transition levels missed 12 by 0.29 eV (15%), the screened hybrid's by 0.27 (14%), and both ordered only 55% rightly. HSE06 had the measured type of doping in 24 of 26 cases, and the site, shape or spin in 10 of 14, some of them measured on thicker crystals, and two hosts' ionisation energies missed by 3% on average. Before doubtful measurements were set aside those were 25 of 29, 10 of 15 and, for three hosts, 6%. No formation energy was checked against a measurement. In r²SCAN+rVV10, and mostly in Mo and W dichalcogenides, a cell about twice as large moved formation energies and levels by 0.02 eV on average (under 1% of the mean energy or gap), though a shallow carrier's can move by 0.2. In that functional VASP repeated 49 formation energies to 0.02 eV on average (0.7% of their mean size), and 99 levels to under 0.01 eV (0.3% of the gap). In 59 cases from across this kind, a search with three times the starts found an HSE06 state that was over 0.1 eV lower (4% of a typical gap) at 10 of 195 charges, by up to 0.85 eV, though at none in a Mo or W dichalcogenide.", "definitions": "A defect counts as named while its guests stay near their sites and no other atom leaves its own by most of a bond. Other defects of the same atoms, such as swaps, weren't searched in full. Charge transition levels are thermodynamic, between the lowest shapes and spins found at each charge, and include the weakly screened energy of charging a sheet in vacuum. Of the band gaps, only the screened hybrid's and G₀W₀'s have that energy too, so a level just beyond another method's edge (a negative depth) can be inside a free sheet's gap. The screened hybrid's depths can be a few tenths of an eV too large, as its gap is mostly wider than G₀W₀'s and lacks spin–orbit coupling. A substrate or a dielectric would narrow the gap, and make donors and acceptors shallower. A carrier spreads over the cell if its mean weight on the outer half of the atoms is over 60% of that on all. A charge that is only such a carrier isn't counted, and a method that doesn't hold a charge has no value for its levels. A defect that is positive at mid-gap acts as a donor, and one that is negative as an acceptor, while a neutral one may still be a deep trap. There two charges are given where a level lies within 0.1 eV, and a neutral defect's spread carrier counts as given up. The screening length is 2π times the in-plane polarisability. One-electron levels are Kohn–Sham eigenvalues above that method's valence band, aligned by the far atoms with no charge correction. They're among the ten bands on either side of the last filled one, less those that spread over the cell. Without spin or spin–orbit coupling each holds two electrons. HSE06's solid reservoirs have r²SCAN+rVV10's cells, which are scaled to its own minimum unless they hold layers, chains or molecules. In a limit that is rich in one of the host's elements, the monolayer sets the other's, and no further compound is considered. A method in which the monolayer is unstable against its elements has no such limits. Heights count from the bent sheet, and nearest atoms are in Å from the defect's middle, with z along the normal. Moments are Hirshfeld's. A small v is a vacancy.", "notes": ["P_S(+2) fits the model of its charge poorly, so its correction is less sure.", "P_S(+1) bends or strains the whole cell, so its energy depends on the cell's size.", "At the charge -2, r²SCAN+rVV10 didn't hold a further electron at the defect.", "In the screened hybrid the charge +2 isn't listed as stable, since it's the lowest only at Fermi levels where the perfect sheet itself traps carriers, or within 0.05 eV of those."], "host_values": {"lattice_constants_Å": {"HSE06": [3.965, 4.439], "r²SCAN+rVV10": [3.959, 4.353], "rev-vdW-DF2": [4.053, 4.243]}, "bonds_in_HSE06_Å": {"Sn–S": [2.57, 2.66]}, "band_gap_eV": {"HSE06": 2.23, "screened hybrid": 3.08, "r²SCAN+rVV10": 1.87, "rev-vdW-DF2": 1.51, "r²SCAN+rVV10 with spin–orbit coupling": 1.79, "G₀W₀ from r²SCAN, on HSE06's structure": 3.07}, "valence_band_from_the_vacuum_eV": {"HSE06": -5.21, "screened hybrid": -5.67, "r²SCAN+rVV10": -4.95, "rev-vdW-DF2": -4.79, "r²SCAN+rVV10 with spin–orbit coupling": -4.96}, "static_screening_length_in_r²SCAN+rVV10_Å": 79.6, "carriers_trapped_by_the_perfect_sheet": {"about": "In the same cells and methods, the sheet with no defect was searched for a pair of holes or of electrons that traps itself, from joined atoms and broken bonds, and in HSE06 for a single carrier, from a few distortions. A positive depth means that they are lower trapped than in the band, and a negative one that the state is metastable. No barrier to trapping was calculated, and none of this was checked against a measurement.", "states": [{"carriers": "an electron", "structure_in_HSE06": "Of the host's atoms, these have drawn together: S–Sn from 3.37 to 2.67 Å. Of the host's atoms, these have drawn apart: S–Sn from 2.66 to 3.12 Å, S–Sn from 2.66 to 3.15 Å and S–Sn from 2.66 to 3.26 Å. The sheet bends by 0.3 Å across the cell. The largest moment is 0.31 μB, on Sn.", "transition": "(0/-1)", "below_the_conduction_band_eV": {"HSE06": -0.44, "screened hybrid": -0.01}}, {"carriers": "two electrons", "structure_in_HSE06": "Of the host's atoms, these have drawn together: S–Sn from 3.37 to 2.61 Å, S–Sn from 3.37 to 2.69 Å, S–Sn from 3.37 to 2.75 Å and Sn–Sn from 4.16 to 3.01 Å. Of the host's atoms, these have drawn apart: S–Sn from 2.66 to 3.18 Å, S–Sn from 2.66 to 3.24 Å and S–Sn from 2.66 to 3.52 Å. The sheet bends by 0.4 Å across the cell.", "transition": "(0/-2)", "below_the_conduction_band_eV": {"HSE06": -0.16, "screened hybrid": 0.28, "r²SCAN+rVV10": -0.3}}, {"carriers": "a hole", "structure_in_HSE06": "No bond is made or broken. The sheet bends by 0.2 Å across the cell. The largest moment is 0.32 μB, on Sn.", "transition": "(+1/0)", "above_the_valence_band_eV": {"HSE06": -0.15, "screened hybrid": 0.23}}, {"carriers": "two holes", "structure_in_HSE06": "Of the host's atoms, these have drawn together: S–Sn from 3.37 to 2.60 Å (×2). Of the host's atoms, these have drawn apart: S–Sn from 2.66 to 3.47 Å (×2). The sheet bends by 0.5 Å across the cell.", "transition": "(+2/0)", "above_the_valence_band_eV": {"HSE06": -0.08, "screened hybrid": 0.26, "r²SCAN+rVV10": -0.36}}]}, "formation_energy_eV_per_formula_unit": {"HSE06": -0.82, "r²SCAN+rVV10": -0.77, "rev-vdW-DF2": -0.83}}, "formation_energy_when_neutral_eV": {"from black P and α-S": {"HSE06": 2.0, "r²SCAN+rVV10": 1.95, "rev-vdW-DF2": 1.89}, "on the two limits": "They are lower bounds, since a guest's own compounds with the host's elements may form first, which can raise them by several eV.", "Sn-rich, with P from black P": {"HSE06": 1.18, "r²SCAN+rVV10": 1.18, "rev-vdW-DF2": 1.05}, "S-rich, with P from black P": {"HSE06": 2.0, "r²SCAN+rVV10": 1.95, "rev-vdW-DF2": 1.89}}, "charge_with_the_Fermi_level_at_mid_gap": {"HSE06": "-1", "screened hybrid": "-1", "r²SCAN+rVV10": "-1", "rev-vdW-DF2": "-1"}, "charges_stable_within_the_gap": {"HSE06": [1, 0, -1], "screened hybrid": [1, 0, -1]}, "charge_transition_levels": [{"transition": "(+2/+1)", "from_the_vacuum_eV": {"HSE06": -5.51, "screened hybrid": -5.64, "r²SCAN+rVV10": -5.43, "rev-vdW-DF2": -5.3, "r²SCAN+rVV10 with spin–orbit coupling": -5.44}, "above_the_valence_band_eV": {"HSE06": -0.3, "screened hybrid": 0.04, "r²SCAN+rVV10": -0.48, "rev-vdW-DF2": -0.51, "r²SCAN+rVV10 with spin–orbit coupling": -0.48}, "below_the_conduction_band_eV": {"HSE06": 2.53, "screened hybrid": 3.05, "r²SCAN+rVV10": 2.35, "rev-vdW-DF2": 2.01, "r²SCAN+rVV10 with spin–orbit coupling": 2.27}, "notes_on_the_results": {"caution": ["In HSE06 and the screened hybrid the perfect sheet's own level for trapped holes is deeper than this one or within 0.2 eV of it, so in this step the defect holds them little better, if at all."]}}, {"transition": "(+1/0)", "from_the_vacuum_eV": {"HSE06": -4.48, "screened hybrid": -4.59, "r²SCAN+rVV10": -4.71, "rev-vdW-DF2": -4.51, "r²SCAN+rVV10 with spin–orbit coupling": -4.72}, "above_the_valence_band_eV": {"HSE06": 0.73, "screened hybrid": 1.08, "r²SCAN+rVV10": 0.24, "rev-vdW-DF2": 0.28, "r²SCAN+rVV10 with spin–orbit coupling": 0.24}, "below_the_conduction_band_eV": {"HSE06": 1.5, "screened hybrid": 2.0, "r²SCAN+rVV10": 1.63, "rev-vdW-DF2": 1.22, "r²SCAN+rVV10 with spin–orbit coupling": 1.55}}, {"transition": "(0/-1)", "from_the_vacuum_eV": {"HSE06": -4.47, "screened hybrid": -4.52, "r²SCAN+rVV10": -4.42, "rev-vdW-DF2": -4.38, "r²SCAN+rVV10 with spin–orbit coupling": -4.44}, "above_the_valence_band_eV": {"HSE06": 0.74, "screened hybrid": 1.15, "r²SCAN+rVV10": 0.53, "rev-vdW-DF2": 0.41, "r²SCAN+rVV10 with spin–orbit coupling": 0.53}, "below_the_conduction_band_eV": {"HSE06": 1.49, "screened hybrid": 1.94, "r²SCAN+rVV10": 1.34, "rev-vdW-DF2": 1.1, "r²SCAN+rVV10 with spin–orbit coupling": 1.26}}], "agreement_of_the_methods": "HSE06, r²SCAN+rVV10 and rev-vdW-DF2 agree on the sign of the formation energy from the elements, and span 0.11 eV, or 6% of the largest. HSE06, screened hybrid, r²SCAN+rVV10 and rev-vdW-DF2 agree on its charge at mid-gap. From the vacuum, the 4 functionals' (+2/+1) levels span 0.34 eV, or 15% of HSE06's gap. From the vacuum, the 4 functionals' (+1/0) levels span 0.23 eV, or 10% of HSE06's gap. From the vacuum, the 4 functionals' (0/-1) levels span 0.14 eV, or 6% of HSE06's gap.", "states": [{"charge": 2, "method": "HSE06", "net_spin_μB": 1, "structure": "One P lies 0.78 Å inwards and 0.73 Å sideways from a site of S, with 1 S at 2.11 Å and 2 Sn at 2.63 and 2.76 Å. From it, that site's other neighbours are 1 Sn at 3.79 Å. Of the host's atoms, these have drawn together: S–Sn from 3.37 to 2.66 Å and S–Sn from 3.37 to 2.67 Å. Of the host's atoms, these have drawn apart: S–Sn from 2.66 to 3.26 Å and S–Sn from 2.66 to 3.27 Å. The sheet bends by 0.3 Å across the cell.", "largest_moments_μB": ["P 0.30", "Sn 0.16", "S 0.09", "S 0.08"], "Bader_charges_e": ["P -0.23"], "one_electron_levels_in_the_gap_eV": {"HSE06": ["0.11: up, filled, 50% on S, 37% on Sn, 12% on P", "0.80: down, empty, 38% on Sn, 35% on S, 27% on P"], "r²SCAN+rVV10 with spin–orbit coupling": ["0.07: filled", "0.39: empty"]}, "charge_correction_eV": 1.99, "nearest_atoms": ["P 0.00 0.00 0.22", "S 1.31 -1.36 -0.73", "Sn 1.37 2.08 1.42", "Sn -1.00 0.47 -2.17", "Sn -2.71 2.48 1.16", "Sn -2.34 -1.87 0.87", "Sn 1.47 -2.40 1.67", "S 1.50 2.72 -1.09", "S -2.69 -1.46 -1.63", "S 3.48 0.58 1.23", "S -2.37 2.61 -1.37", "Sn 3.54 0.22 -1.30", "S -0.58 -3.85 0.93"], "next_states_found": [{"higher_by_eV": {"HSE06": 0.18}, "net_spin_μB": 1, "structure": "One P lies 0.18 Å outwards and 0.61 Å sideways from a site of S, with 4 Sn at 2.52, 2.72, 2.80 and 2.86 Å. From it, that site's other neighbours are 1 Sn at 3.53 Å. Of the host's atoms, these have drawn together: S–Sn from 3.37 to 2.80 Å. The sheet bends by 0.5 Å across the cell."}, {"higher_by_eV": {"HSE06": 0.8}, "net_spin_μB": 3, "structure": "One P lies 0.08 Å outwards and 0.13 Å sideways from a site of S, with 3 Sn at 2.69 Å. The sheet bends by 0.5 Å across the cell."}]}, {"charge": 1, "method": "HSE06", "net_spin_μB": 0, "structure": "One P lies 0.61 Å inwards and 1.12 Å sideways from a site of S, with 1 S at 2.17 Å and 3 Sn at 2.63 and 2.70 (×2) Å. From it, that site's other neighbours are 1 Sn at 3.98 Å. Of the host's atoms, these have drawn together: S–Sn from 3.37 to 2.61 Å, S–Sn from 3.37 to 2.62 Å, S–Sn from 3.37 to 2.67 Å, S–Sn from 3.37 to 2.70 Å and S–Sn from 3.37 to 2.75 Å (×2), among others. Of the host's atoms, these have drawn apart: S–Sn from 2.66 to 3.12 Å, S–Sn from 2.66 to 3.22 Å, S–Sn from 2.66 to 3.28 Å, S–Sn from 2.66 to 3.32 Å and S–Sn from 2.66 to 3.37 Å, among others. The sheet bends by 0.2 Å across the cell.", "Bader_charges_e": ["P -0.48"], "one_electron_levels_in_the_gap_eV": {"HSE06": [], "r²SCAN+rVV10 with spin–orbit coupling": []}, "charge_correction_eV": 0.51, "nearest_atoms": ["P 0.39 -0.41 0.41", "S 1.73 -1.71 -0.69", "Sn 1.59 1.83 1.30", "Sn -0.71 0.09 -1.93", "Sn 1.46 -2.47 1.78", "Sn -2.47 2.24 1.23", "Sn -2.38 -2.02 1.16", "S -2.05 2.24 -1.29", "S 3.76 0.43 1.18", "S 1.76 2.55 -1.19", "S -2.60 -1.65 -1.38", "S -0.54 -3.94 1.08", "Sn 3.77 -0.04 -1.34"], "next_states_found": [{"higher_by_eV": {"HSE06": 0.01}, "net_spin_μB": 0, "structure": "One P lies 0.50 Å inwards and 0.46 Å sideways from a site of S, with 1 S at 2.17 Å and 3 Sn at 2.66 (×2) and 2.72 Å. Of the host's atoms, these have drawn together: S–Sn from 3.37 to 2.75 Å. Of the host's atoms, these have drawn apart: S–Sn from 2.66 to 3.76 Å. The sheet bends by 0.2 Å across the cell."}, {"higher_by_eV": {"HSE06": 0.17}, "net_spin_μB": 0, "structure": "One P lies 0.26 Å outwards and 0.69 Å sideways from a site of S, with 3 Sn at 2.48 and 2.69 (×2) Å. From it, that site's other neighbours are 1 Sn at 3.64 Å. The sheet bends by 0.3 Å across the cell."}]}, {"charge": 0, "method": "HSE06", "net_spin_μB": 1, "structure": "One P lies 0.06 Å inwards and 0.15 Å sideways from a site of S, with 3 Sn at 2.58 and 2.68 (×2) Å. The sheet bends by 0.2 Å across the cell.", "largest_moments_μB": ["P 0.34", "Sn 0.11", "Sn 0.09", "Sn 0.09"], "Bader_charges_e": ["P -0.94"], "one_electron_levels_in_the_gap_eV": {"HSE06": ["0.15: up, filled, 50% on S, 38% on Sn, 12% on P", "0.83: down, empty, 41% on Sn, 30% on S, 29% on P"], "r²SCAN+rVV10 with spin–orbit coupling": ["0.12: filled", "0.46: empty"]}, "nearest_atoms": ["P 0.00 0.00 0.91", "Sn 1.97 1.71 1.50", "Sn -1.97 1.73 1.49", "Sn 0.01 -0.38 -1.64", "Sn -1.89 -2.41 1.15", "Sn 1.92 -2.42 1.18", "S 1.98 2.33 -1.00", "S -1.97 2.34 -1.02", "S -2.00 -2.08 -1.36", "S 2.01 -2.08 -1.34", "S -3.96 0.05 0.98", "S 3.98 0.05 0.99"], "next_states_found": [{"higher_by_eV": {"HSE06": 0.05}, "net_spin_μB": 1, "structure": "One P lies 0.08 Å inwards and 0.34 Å sideways from a site of S, with 4 Sn at 2.59, 2.66, 2.74 and 2.94 Å. Of the host's atoms, these have drawn together: S–Sn from 3.37 to 2.64 Å, S–Sn from 3.37 to 2.66 Å (×6), S–Sn from 3.37 to 2.67 Å and S–Sn from 3.37 to 2.73 Å. Of the host's atoms, these have drawn apart: S–Sn from 2.66 to 3.32 Å, S–Sn from 2.66 to 3.36 Å, S–Sn from 2.66 to 3.38 Å, S–Sn from 2.66 to 3.39 Å and S–Sn from 2.66 to 3.40 Å, among others. The sheet bends by 0.2 Å across the cell."}, {"higher_by_eV": {"HSE06": 0.06}, "net_spin_μB": 1, "structure": "One P lies 0.11 Å outwards and 0.11 Å sideways from a site of S, with 3 Sn at 2.54, 2.62 and 2.66 Å."}]}, {"charge": -1, "method": "HSE06", "net_spin_μB": 0, "structure": "One P lies 0.25 Å sideways from a site of S, with 3 Sn at 2.57 and 2.65 (×2) Å.", "Bader_charges_e": ["P -1.12"], "one_electron_levels_in_the_gap_eV": {"HSE06": ["0.16: filled, 45% on S, 41% on Sn, 14% on P", "0.28: filled, 41% on Sn, 37% on S, 22% on P"], "r²SCAN+rVV10 with spin–orbit coupling": ["0.22 (×2): filled"]}, "charge_correction_eV": 0.53, "nearest_atoms": ["P 0.00 0.00 1.08", "Sn 1.92 1.77 1.53", "Sn -1.92 1.77 1.53", "Sn 0.00 -0.28 -1.47", "Sn -1.92 -2.34 1.44", "Sn 1.92 -2.35 1.44", "S 1.98 2.42 -0.98", "S -1.98 2.42 -0.98", "S -2.03 -2.04 -1.11", "S 2.04 -2.04 -1.11"]}], "lowest_neutral_shapes_of_the_search": [{"method": "r²SCAN+rVV10, roughly, in the small cell", "above_the_lowest_eV": 0.0, "net_spin_μB": 1, "structure": "One P lies 0.05 Å inwards and 0.10 Å sideways from a site of S, with 3 Sn at 2.59 and 2.68 (×2) Å."}, {"method": "r²SCAN+rVV10, roughly, in the small cell", "above_the_lowest_eV": 1.61, "net_spin_μB": 1, "structure": "One Sn lies in the sheet's middle plane, in a hollow, with 2 S at 2.41 and 2.61 Å, 1 P at 2.46 Å and 1 Sn at 2.90 Å. One P lies 0.09 Å inwards and 0.59 Å sideways from a site of S, with 3 Sn at 2.46, 2.58 and 2.63 Å. A site of Sn is empty, and around it S–S is 3.88 Å, against 3.96 Å in the perfect sheet. Those two sites are 2.57 Å apart. Of the host's atoms, these have drawn apart: S–Sn from 2.57 to 4.33 Å. The sheet bends by 0.2 Å across the cell."}], "run_times": ["r²SCAN+rVV10 single point in our DFT code (48 atoms): 20 s on 4 vCPUs (AMD EPYC).", "r²SCAN+rVV10 rough relaxations of the search, up to eight in turn, in our DFT code, 21 runs (48 atoms): 44 to 4,482 s each on 4 vCPUs (AMD EPYC, Intel Xeon).", "relaxations with a learned potential, and not DFT (48 atoms): 9 s on one shared H100.", "relaxations with the learned potential PET-MAD, and not DFT (48 atoms): 77 s on 16 vCPUs (AMD EPYC).", "r²SCAN+rVV10 single point in our DFT code, 6 runs (100 atoms): 27 to 217 s each on 16 vCPUs (AMD EPYC, Intel Xeon).", "r²SCAN+rVV10 relaxation in our DFT code, 12 runs (100 atoms): 111 to 510 s each on 16 vCPUs (AMD EPYC, Intel Xeon).", "HSE06 single point in our DFT code (100 atoms): 14 s on one H100.", "HSE06 relaxation in our DFT code, 14 runs (100 atoms): 13 to 27 s each on one H100.", "HSE06 search for a lower electronic state in our DFT code, 6 runs (100 atoms): 27 to 34 s each on one H100.", "r²SCAN+rVV10 search for a lower electronic state in our DFT code, 5 runs (100 atoms): 107 to 214 s each on 16 vCPUs (AMD EPYC, Intel Xeon).", "screened hybrid single point in our DFT code (100 atoms): 29 s on one H100.", "screened hybrid single point with a search for a lower electronic state in our DFT code, 4 runs (100 atoms): 42 to 88 s each on one H100.", "rev-vdW-DF2 single point in our DFT code (100 atoms): 29 s on 16 vCPUs (AMD EPYC).", "rev-vdW-DF2 relaxation with a search for a lower electronic state in our DFT code, 4 runs (100 atoms): 106 to 165 s each on 16 vCPUs (AMD EPYC, Intel Xeon).", "r²SCAN+rVV10 spin–orbit single point in our DFT code (100 atoms): 15 s on one H200.", "r²SCAN+rVV10 spin–orbit single point with a search for a lower electronic state in our DFT code, 4 runs (100 atoms): 12 to 30 s each on one H100."]}